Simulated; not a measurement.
{"series": "Capture at the levels of Ge_Ga–Mn_Ga in wurtzite GaN", "what_changes": "the charge", "about": "These values are gathered from the members' own records, and the series may have further members that aren't given here. A pair of members is compared in the methods that have both. The methods disagree on it if two put it in opposite orders, each by more than any stated margin, and it's otherwise too close to tell if one is within that margin. Signs are counted likewise. A percentage is null where the mean size is within the margin. Agreement between methods doesn't show that they're right.", "quantities": [{"quantity": "the level above the valence band, in eV", "methods_and_checks": ["DFT, in supercells of 120 to 224 sites, with the screened hybrid HSE06, r²SCAN with 1/ε∞ of exact exchange (DD-r²SCAN), the middle-range hybrid HISS and plain r²SCAN. Each has its own band edges and its own curves, along the line between the two charges' minima. A small v is a vacancy. HSE06's levels passed their lab check, missing 55 measured ones, mostly in Si, Ge and GaN, by 0.13 eV on average (10% of the gap), while HISS's and r²SCAN's failed it. HSE06's differences within a host missed by 0.14 eV, nearly their own mean size, its only three in oxides were about 0.4 eV too shallow, and no gate oxide or silicon nitride was checked."], "members": [{"member": "(+2/+1)", "note": "Its own record has further notes.", "HSE06": 0.45, "DD-r²SCAN": 0.6, "HISS": 0.44, "r²SCAN": 0.38}, {"member": "(+1/0)", "HSE06": 1.2, "DD-r²SCAN": 1.35, "HISS": 1.27, "r²SCAN": 1.02}], "agreement": {"margin": 0.03, "all methods": {"on_each_member's_sign": {"disagree": 0}, "on_each_pair's_order": {"disagree": 0}}, "DD-r²SCAN against HSE06": {"on_each_member's_sign": {"disagree": 0}, "on_each_pair's_order": {"disagree": 0}, "mean_difference": 0.15, "mean_absolute_difference_as_percent_of_the_mean_size": 18.2, "mean_absolute_difference_in_changes_between_members_as_percent_of_their_mean_size": 0.0}, "HISS against HSE06": {"on_each_member's_sign": {"disagree": 0}, "on_each_pair's_order": {"disagree": 0}, "mean_difference": 0.03, "mean_absolute_difference_as_percent_of_the_mean_size": 4.8, "mean_absolute_difference_in_changes_between_members_as_percent_of_their_mean_size": 10.7}, "r²SCAN against HSE06": {"on_each_member's_sign": {"disagree": 0}, "on_each_pair's_order": {"disagree": 0}, "mean_difference": -0.125, "mean_absolute_difference_as_percent_of_the_mean_size": 15.2, "mean_absolute_difference_in_changes_between_members_as_percent_of_their_mean_size": 14.7}}}, {"quantity": "the mean of the two charges' relaxation energies, in eV", "methods_and_checks": ["DFT, in supercells of 120 to 224 sites, with the screened hybrid HSE06, r²SCAN with 1/ε∞ of exact exchange (DD-r²SCAN), the middle-range hybrid HISS and plain r²SCAN. Each has its own band edges and its own curves, along the line between the two charges' minima. A small v is a vacancy. These missed their lab check: 20 in HSE06, mostly in GaN, were too large by 0.17 eV on average (53% of their mean), as an offset and not a factor, though changes within a host were good to 28%."], "members": [{"member": "(+2/+1)", "note": "Its own record has further notes.", "HSE06": 0.66, "DD-r²SCAN": 0.64, "HISS": 0.67, "r²SCAN": 0.59}, {"member": "(+1/0)", "HSE06": 0.69, "DD-r²SCAN": 0.68, "HISS": 0.75, "r²SCAN": 0.6}], "agreement": {"margin": 0.03, "all methods": {"on_each_member's_sign": {"disagree": 0}, "on_each_pair's_order": {"agree": 0, "disagree": 0}}, "DD-r²SCAN against HSE06": {"on_each_member's_sign": {"disagree": 0}, "on_each_pair's_order": {"agree": 0, "disagree": 0}, "mean_difference": -0.015, "mean_absolute_difference_as_percent_of_the_mean_size": 2.2, "mean_absolute_difference_in_changes_between_members_as_percent_of_their_mean_size": null}, "HISS against HSE06": {"on_each_member's_sign": {"disagree": 0}, "on_each_pair's_order": {"agree": 0, "disagree": 0}, "mean_difference": 0.035, "mean_absolute_difference_as_percent_of_the_mean_size": 5.2, "mean_absolute_difference_in_changes_between_members_as_percent_of_their_mean_size": null}, "r²SCAN against HSE06": {"on_each_member's_sign": {"disagree": 0}, "on_each_pair's_order": {"agree": 0, "disagree": 0}, "mean_difference": -0.08, "mean_absolute_difference_as_percent_of_the_mean_size": 11.9, "mean_absolute_difference_in_changes_between_members_as_percent_of_their_mean_size": null}}}, {"quantity": "the classical barrier to capturing an electron, in eV, where the level is in the gap and the curves give one under 2.5", "methods_and_checks": ["DFT, in supercells of 120 to 224 sites, with the screened hybrid HSE06, r²SCAN with 1/ε∞ of exact exchange (DD-r²SCAN), the middle-range hybrid HISS and plain r²SCAN. Each has its own band edges and its own curves, along the line between the two charges' minima. A small v is a vacancy. These missed their lab check: half of 16 in HSE06 were 0.12 to 2.3 eV where the measured activation energy is under 0.09, so a high one doesn't show that the real capture is slow."], "members": [{"member": "(+2/+1)", "note": "Its own record has further notes. HSE06's, DD-r²SCAN's and r²SCAN's rest on an extended curve."}, {"member": "(+1/0)"}]}, {"quantity": "the classical barrier to capturing a hole, in eV, where the level is in the gap and the curves give one under 2.5", "methods_and_checks": ["DFT, in supercells of 120 to 224 sites, with the screened hybrid HSE06, r²SCAN with 1/ε∞ of exact exchange (DD-r²SCAN), the middle-range hybrid HISS and plain r²SCAN. Each has its own band edges and its own curves, along the line between the two charges' minima. A small v is a vacancy. These missed their lab check: half of 16 in HSE06 were 0.12 to 2.3 eV where the measured activation energy is under 0.09, so a high one doesn't show that the real capture is slow."], "members": [{"member": "(+2/+1)", "note": "Its own record has further notes. DD-r²SCAN's rests on an extended curve.", "HSE06": 0.01, "DD-r²SCAN": 0.0, "HISS": 0.01, "r²SCAN": 0.02}, {"member": "(+1/0)", "note": "HSE06's, DD-r²SCAN's and r²SCAN's rest on an extended curve."}]}]}